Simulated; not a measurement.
{"formula": "Sc2Rh5Sn", "space_group": "Pbam", "property": "Mössbauer parameters", "of": {"nucleus": "119Sn"}, "method": {"name": "r²SCAN", "program": "dft", "known_error": "In our tests its isomer shifts missed 27 measured ones by 0.12 mm/s on average, and its splittings were typically a quarter off, and too large for tin(II)."}, "notes": ["The parameters are for atoms at rest. Velocities are for the γ ray of 23.87 keV. The splitting has the sign of eQVzz, for the excited level's tabulated quadrupole moment Q of −132 mb (Stone, IAEA, INDC(NDS)-0833, 2021).", "The isomer shift is against CaSnO₃ or SnO₂, from the density at the nucleus by a straight line that is fitted to the measured shifts of 27 sites. How well it ranks similar crystals hasn't been tested.", "Spin–orbit coupling is left out, which can move the gradients at and beside Sn. In our tests it moved some heavy elements' by next to nothing, and Bi's in Bi₂Se₃ by over half."], "structure": {"cell": {"a": 5.506, "b": 10.938, "c": 4.139}, "sites": [["Sc", "4g", 0.1858, 0.1401, 0], ["Rh", "2b", 0, 0, 0.5], ["Rh", "4g", 0.2018, 0.3845, 0], ["Rh", "4h", 0.059, 0.7522, 0.5], ["Sn", "2d", 0, 0.5, 0.5]], "relaxed_in": "r²SCAN", "starting_structure": "a calculated one from the Alexandria database"}, "values": {"sites": {"Sn": {"isomer_shift_mm_per_s": 1.38, "quadrupole_splitting_mm_per_s": 0.46, "Vzz_1e21_V_per_m2": -5.07, "asymmetry": 0.72, "Vzz_axis": "along c"}}}, "ground_state": {"method": "r²SCAN", "program": "dft", "energy_above_hull_meV_per_atom": 0, "magnetic_order": "none"}, "notes_on_the_results": {"notes": ["By Löwdin's projections, Sn's valence shell holds 1.29 s and 2.93 p electrons, of which the p orbital along the axis of Vzz holds 0.99 electrons, and the two across it 0.97 each on average. These counts move charge from anions to cations, so they compare only between sites with like neighbours, and to about 0.03 electron. In our tests an imbalance of under 0.2 electron followed the gradient poorly. In a few test crystals an s electron was worth about +3.6 mm/s of shift, and a p electron −0.4."]}, "run_times": {"this_property": ["r²SCAN single point with electric field gradients, 2 runs (16 atoms): 17 s (378 k-points) and 23 s (704 k-points) on 16 vCPUs (AMD EPYC).", "r²SCAN single point (16 atoms, 378 k-points): 22 s on 16 vCPUs (AMD EPYC).", "Together these used 17 vCPU-minutes."]}}